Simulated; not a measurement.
{"formula": "La12Si6Bi", "space_group": "Im-3", "property": "magnetic moments under pressure", "method": {"name": "r²SCAN, from cells of slightly less and more volume with the shape and atoms relaxed, at 0 K", "program": "dft", "known_error": "In our tests of r²SCAN on three strongly magnetic metals, the net moment's fall with pressure was within 12% of the measured one in two of them, but three times too small in YFe₂, and in 29 crystals whose d ln m/d ln V was 1 or more, another meta-GGA found no magnetic order in half, and typically differed by a factor of two in the rest."}, "notes": ["The values leave out spin–orbit coupling."], "caution": "Some of these results are doubtful; see the notes after them.", "structure": {"cell": {"a": 10.527}, "sites": [["La", "24g", 0, 0.1909, 0.2968], ["Si", "12e", 0.1112, 0, 0.5], ["Bi", "2a", 0, 0, 0]], "relaxed_in": "r²SCAN", "starting_structure": "a calculated one from the Alexandria database"}, "values": {"log_moment_slope_with_log_volume": null, "hydrostatic_bulk_modulus_GPa": 40.2}, "ground_state": {"method": "r²SCAN", "program": "dft", "energy_above_hull_meV_per_atom": 65, "magnetic_order": "ferromagnetic", "kind_of_order_is_decided_in_this_method": false}, "notes_on_the_results": {"notes": ["With 2% less and more volume (steps of 0.02 in ln V), and the shape and atoms relaxed, in the same magnetic order, the pressure changes by +0.84 and −0.77 GPa, which is a bulk modulus of 40.2 GPa.", "The integral of the spin density's size, which is 0.17 μB per atom, changes by +1.17% when squeezed and by −2.31% when stretched. Those make no single slope, as where the spin state changes. The squeezed side alone gives a d ln m/d ln V of −0.59 and the stretched side −1.16, and neither counts as a result.", "Its elastic constants didn't settle whether the structure is mechanically stable, and these results are for it with its symmetry kept.", "The remaining notes are on the crystal's structure and ground state.", "The magnetic order is undecided, since a rougher run with opposed spins, which are slight within the atomic spheres, ended near or below parallel spins and wasn't followed up. DFT often gives a metal weak moments that the real one lacks, so this one's may not be real."]}, "run_times": {"this_property": ["r²SCAN relaxation in a fixed cell, 3 runs (19 atoms, 6×6×6 k-mesh, spin-polarised): from 68 s (2 steps) to 2.6 min (4 steps) on 16 vCPUs (Intel Xeon), summing to 6.0 min."]}}